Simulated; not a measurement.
{"formula": "Mn2Fe3W(PO4)6", "space_group": "R3", "property": "orbital make-up of the electronic states", "method": {"name": "r²SCAN+U (U = 1.7 eV on Mn, 2.5 eV on Fe and 3 eV on W), with Löwdin's projections of the states", "program": "our DFT code", "known_error": "In our tests on eleven compounds of Cr to Ni, VASP's U, which acts on other orbitals than our DFT code's, gave the d states 1 to 9 points more of the valence edge, in one made the lowest empty state another band's, and moved the d states' centre up by up to 0.4 eV and the anion's p down by up to 0.6 in the five where those were compared, while another choice of orbitals often changes a share by 10 to 60% of itself."}, "notes": ["Our DFT code projects the states on free atoms' orbitals, made orthogonal by Löwdin's method, and our own script averages over energy, so counts and shares are approximate.", "A shell's centre is the mean energy of the middle 80% of its filled states, over all its element's atoms, and its marks are the means around their 10% and 90% points. Its count includes its share of the bonds, so a formally empty shell has one too.", "What a shell has below the lowest energy that is counted, as in the 2s bands of N, O and F, is left out, so its count can be short.", "Energies are from the valence-band top, and states are counted down to −12 eV. A shell may have gaps between its marks, so its centre is a mean and needn't be a level. Weight in a distant band can pull a mark far out, and the centre too.", "The U lowers the filled states of the shell that it acts on and raises the empty ones, so these figures depend on its size.", "The shares of the highest filled and the lowest empty state are means over any states that are degenerate with them. Those within 0.3 eV can differ, since a flatter band nearby can outweigh that state.", "The rest of the states lies in shells that aren't named, such as most elements' outer s, or in no orbital, as between the atoms. Most metals' empty p shells aren't projected on, so their neighbours' counts and shares take in part of that weight.", "These states are calculated without spin–orbit coupling, which would split W 5d.", "The remaining notes are on the crystal's structure and ground state.", "The gap in r²SCAN+U may be too narrow, but a U on Mo or W can also open a gap in a crystal that is really a metal.", "The magnetic orders were compared without spin–orbit coupling, which is strong on W, and can change which is lowest.", "r²SCAN+U can choose the wrong magnetic order, or give one to a crystal that really has none."], "caution": "The crystal's structure or ground state is in some doubt; see the notes after the results.", "values": {"filled_shells": {"Mn 3d": {"electrons_per_atom": 5.1, "centre_eV": -2.55, "lower_mark_eV": -5.0, "upper_mark_eV": -0.8}, "Fe 3d": {"electrons_per_atom": 5.6, "centre_eV": -6.53, "lower_mark_eV": -8.5, "upper_mark_eV": -2.6}, "W 5d": {"electrons_per_atom": 3.3, "centre_eV": -5.22, "lower_mark_eV": -9.5, "upper_mark_eV": -0.2}, "P 3p": {"electrons_per_atom": 1.0, "centre_eV": -6.15, "lower_mark_eV": -8.2, "upper_mark_eV": -3.2}, "O 2p": {"electrons_per_atom": 5.1, "centre_eV": -3.99, "lower_mark_eV": -8.0, "upper_mark_eV": -1.5}}, "shares_within_0.3_eV_of_the_valence_band_top_percent": {"W 5d": 50, "O 2p": 40, "Fe 3d": 2, "P 3p": 1, "Mn 3d": 1, "the rest": 6}, "shares_within_0.3_eV_of_the_conduction_band_bottom_percent": {"Fe 3d": 78, "O 2p": 10, "W 5d": 9, "P 3p": 1, "the rest": 2}, "shares_of_the_highest_filled_state_percent": {"W 5d": 50, "O 2p": 41, "Fe 3d": 2, "Mn 3d": 1, "P 3p": 1, "the rest": 5}, "shares_of_the_lowest_empty_state_percent": {"Fe 3d": 65, "W 5d": 20, "O 2p": 10, "P 3p": 2, "the rest": 3}, "other_spins_edge_below_the_valence_band_top_eV": 0.86, "other_spins_edge_above_the_conduction_band_bottom_eV": 0.21, "top_and_bottom_have_opposite_spins": false}, "structure": {"cell": {"a": 8.617, "c": 20.95}, "sites": [["Mn", "3a", 0, 0, -0.0011], ["Mn", "3a", 0, 0, 0.4965], ["Fe", "3a", 0, 0, 0.1414], ["Fe", "3a", 0, 0, 0.3507], ["Fe", "3a", 0, 0, 0.6407], ["W", "3a", 0, 0, 0.8514], ["P", "9b", 0.0043, 0.711, 0.2452], ["P", "9b", 0.0373, 0.3694, 0.4107], ["O", "9b", 0.0056, 0.1958, 0.806], ["O", "9b", 0.0145, 0.8327, 0.9146], ["O", "9b", 0.0224, 0.1862, 0.4197], ["O", "9b", 0.1394, 0.6697, 0.8515], ["O", "9b", 0.14, 0.6739, 0.9726], ["O", "9b", 0.1424, 0.4692, 0.3526], ["O", "9b", 0.1675, 0.6854, 0.2405], ["O", "9b", 0.1672, 0.4815, 0.74]], "relaxed_in": "r²SCAN+U (U = 1.7 eV on Mn, 2.5 eV on Fe and 3 eV on W)", "starting_structure": "a calculated one from the Materials Project"}, "ground_state": {"method": "r²SCAN+U", "program": "our DFT code", "energy_above_hull_meV_per_atom": 15, "magnetic_order": "ferrimagnetic"}, "notes_on_the_results": {"notes": ["The remaining notes are on the crystal's structure and ground state.", "The electrons with a U may settle in several states, and this is the lowest that a search found in this cell."]}, "run_times": {"this_property": ["Our DFT code, r²SCAN+U single point with density of states (36 atoms, 4×4×4 k-mesh, 8×8×8 k-mesh for the density of states, spin-polarised): 4.5 min on 16 vCPUs (AMD EPYC)."]}}